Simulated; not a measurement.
{"formula": "AgNbO(SeO3)2", "space_group": "Cmcm", "property": "quasiparticle band gap", "method": {"name": "G₀W₀ from r²SCAN with the DFT code's correction for the incomplete basis, without phonons or spin–orbit coupling, but for the values that name the coupling", "program": "The DFT code, with the basis correction from", "known_error": "In our tests on 29 compounds of Ag, G₀W₀ from r²SCAN with the basis correction and the self-energy's diagonal alone missed 16 measured band gaps by 0.2 eV on average (by 7% in the median) and by 0.4 at worst, and was too wide in 4 and too narrow in 12. It lay from 0.27 eV below to 0.70 eV above the 13 measured optical gaps, which excitons can lower, and differed from them by 9% in the median. Spin–orbit coupling was included in those tests."}, "notes": ["For the gap with spin–orbit coupling, each band edge is moved as the coupling moves it in r²SCAN.", "Excitons absorb light below this gap: by some tens of meV in a covalent semiconductor, by up to several tenths of an eV in an oxide, and by 1 to 4 eV where molecular ions or separate groups, such as NO₂⁻ or VO₄³⁻, hold them.", "Coordinates of k are in the reciprocal axes of the conventional cell."], "values": {"band_gap_eV": 3.69, "gap_type": "direct, or nearly so", "valence_top_at": "zone-boundary point k = (0.5, 0.5, 0)", "conduction_bottom_at": "zone-boundary point k = (0.5, 0.5, 0)", "least_direct_gap_eV": 3.69, "numerical_error_eV": 0.25, "quasiparticle_weight_at_valence_top": 0.75, "quasiparticle_weight_at_conduction_bottom": 0.77, "gap_between_the_same_states_in_r²SCAN_eV": 1.78, "gap_between_the_same_states_with_bare_exchange_eV": null, "band_gap_with_spin_orbit_eV": 3.65, "least_direct_gap_with_spin_orbit_eV": 3.65}, "measured": ["Measured: band gap 3.12 eV (powder, 295 K, diffuse reflectance)."], "structure": {"cell": {"a": 10.691, "b": 7.748, "c": 7.288}, "sites": [["Ag", "4a", 0, 0, 0], ["Nb", "4b", 0, 0.5, 0], ["Se", "8g", 0.2127, 0.2351, 0.25], ["O", "4c", 0, 0.5829, 0.25], ["O", "8g", 0.1462, 0.0406, 0.25], ["O", "16h", 0.1318, 0.3287, 0.0665]], "relaxed_in": "r²SCAN+rVV10", "starting_structure": "a measured one from the Crystallography Open Database"}, "ground_state": {"method": "r²SCAN+rVV10", "program": "dft", "energy_above_hull_meV_per_atom": 0, "band_gap_eV": 1.78, "magnetic_order": "none"}, "notes_on_the_results": {"notes": ["G₀W₀ starts from r²SCAN without rVV10, whose gap on this structure is 1.78 eV.", "Other k-points, in another valley or along a flat band, lie so near an edge in energy that whether the gap is direct is too close to tell. Taken at face value, the valence band is 0.01 eV lower at a point near k = (0, 0.5, 0) than at the zone-boundary point k = (0.5, 0.5, 0), and the conduction band is 0.03 eV higher at the zone-boundary point k = (1, 0, 0) than at the zone-boundary point k = (0.5, 0.5, 0).", "On 27 k-points, with the screening and the empty bands cut off at 100 eV, G₀W₀'s gap is an unconverged 3.35 eV between the final edge states. Extrapolating the mesh, from 8 and 27 points, changes that by +0.01 eV. The DFT code's own correction for the incomplete basis, taken from two further runs on that finer mesh, one without it and one with it and with the program's own choice of bands and screening cutoff, changes it by +0.33 eV. An edge lies between the mesh's points, where the correction is interpolated. The numerical error is about ±0.25 eV, mostly from the basis. The basis's share of that error isn't measured for this crystal, but is taken as 40% of the correction, and at least 0.25 eV.", "An edge lies at a k-point that only the coarser mesh has, so the gap with bare exchange isn't given.", "G₀W₀ more than doubles r²SCAN's gap, so it depends more than usual on that start. In our tests on 14 such crystals (with an extrapolated basis), a start from HSE06 gave 0.1 to 1.3 eV more, with a median of 0.45.", "The compact d levels of Ag converge very slowly with the basis in GW, so where they form a band edge, the gap rests on the DFT code's correction for that basis, and may be off by a few tenths of an eV.", "As is usual, this G₀W₀ takes only the self-energy's diagonal, and linearises the quasiparticle equation. The weights Z are from the runs without the basis correction.", "The DFT code gives the quasiparticle levels and their correction for the basis, and our own scripts extrapolate them in k-points and interpolate them onto a denser mesh of k-points."]}, "run_times": {"this_property": ["G₀W₀@r²SCAN quasiparticle energies with their ground state (22 atoms, 8 k-points, 791 bands, 100 eV screening cutoff): 35 s on 4 vCPUs (AMD EPYC).", "G₀W₀@r²SCAN quasiparticle energies with their ground state (22 atoms, 3×3×3 k-mesh, 791 bands, 100 eV screening cutoff): 22 s on 16 vCPUs (AMD EPYC).", "r²SCAN+rVV10 single point with band energies (22 atoms, 36 k-points, bands at 8 k-points): 14 s on 4 vCPUs (AMD EPYC).", "G₀W₀@r²SCAN quasiparticle energies without the basis correction, with their ground state (22 atoms, 3×3×3 k-mesh, 791 bands, 100 eV screening cutoff): 3.7 min on 4 vCPUs (Intel Xeon).", "G₀W₀@r²SCAN quasiparticle energies with the basis correction, with their ground state (22 atoms, 3×3×3 k-mesh, 519 bands, 100 eV screening cutoff): 2.6 min on 4 vCPUs (Intel Xeon).", "r²SCAN single point, 2 runs (22 atoms): 11 s (36 k-points) and 24 s (128 k-points) on 4 vCPUs (AMD EPYC).", "r²SCAN single point with band energies (22 atoms, 36 k-points, bands at 53 k-points): 8 s on 16 vCPUs (AMD EPYC).", "r²SCAN single point with band energies (22 atoms, 36 k-points, bands at 17 k-points): 15 s on 4 vCPUs (AMD EPYC).", "r²SCAN+SOC single point with band energies (22 atoms, 36 k-points, with a search for the band edges over many further k-points): 20 s on 16 vCPUs (AMD EPYC).", "Together these used 45 vCPU-minutes."]}}